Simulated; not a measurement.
{"fragment": "NH2", "formula": "H2N", "covered_by": "F*, 12 in the cell, or 10.8 a nm²", "face": "Mo(321)", "about": "Part of a network of reactions for the thermal atomic layer deposition of Mo on itself. The slab was cut from the crystal at rev-vdW-DF2's lattice (a = 3.149 Å), and is 8.2 Å thick, with its lowest 45% of atoms held. It has narrow (110) terraces, between close-packed steps. In rev-vdW-DF2's tests of this slab with Cl, CO and an adatom, a finer k-mesh than the energies' moved an energy of adsorption by up to 0.02 eV (0.9%), a wider cell (where the site was the same) by 0.010 eV (0.5%), and more held layers by 0.007 eV (0.4%), where the percentages are of those energies' mean size.", "method": "Plane-wave PAW DFT in our DFT code. rev-vdW-DF2 made the structures and vibrations, from starts that learned potentials proposed, and r²SCAN+rVV10, optB88-vdW and RPBE are single points on those structures. optB88-vdW is close kin to rev-vdW-DF2, so their agreement shows little. RPBE has no dispersion, so it binds large fragments too weakly, to the slab and to each other. A star marks what is adsorbed. Energies are electronic, with no zero-point energy unless they say so. PET-MAD ran with D3 dispersion. The slab is Mo66, with its lowest 30 atoms held, in a cell of 1.11 nm² by 25 Å, with a dipole correction. Its k-mesh is 2×2 shifted for structures and 3×3 for energies, which are extrapolated from a Gaussian smearing of 0.2 eV. Each energy had a search for lower electronic states. rev-vdW-DF2's also tested for a magnet, and the other methods have spin only where it found one. In a bond or a structure the slab's atoms are marked (s) and the layer's (l), and z is from the slab's highest atom under the layer alone. Atoms count as bonded within 1.22 times the sum of their covalent radii plus 0.1 Å, and hollows of different stacking aren't told apart. Wavenumbers are with the slab held still, so by the reduced mass the stretch of a bond to one of its atoms is too low, by up to about half where that atom is much the lighter. The layer is held still too, so the stretch of a heavy atom's bond to one of its light atoms can be several times too low. The layer's copies are spectators, and whatever the equation names is added to them. Every structure has that same count, which stay whole on the slab but are arranged anew, and its energy is taken against the layer alone, as its own search arranged it, which needn't be the lowest way. What is added can squeeze the spectators into the rest of a small cell, which can cost more than on a wide face at this coverage. Only a metal atom that is added, bare or in a complex, may bond to spectators, and not if one of its ligands is their like. Any other bond to one counts as another species, and so as another step. Whether such a layer would form, or last at a process's temperature, isn't tested here.", "the_layer_alone_in_rev-vdW-DF2": {"copies_by_their_bonds": {"F to 2 Mo": 6, "F to 3 Mo": 6}}, "known_errors": ["Against 9 binding energies of H, O and small molecules on Ru, Rh and Ir, derived from measurements, the mean absolute error was 0.33 eV (29% of the mean size) in rev-vdW-DF2, 0.49 (43%) in r²SCAN+rVV10, 0.33 (29%) in optB88-vdW and 0.29 (25%) in RPBE. In rev-vdW-DF2, all of them were too strong. RPBE's error is mostly that of NH₃ and two alkanes, which it binds too weakly or not at all. In rev-vdW-DF2, 7 differences between them of over 0.2 eV (0.61 on average) were 25% off, and 100% had the right sign. So rev-vdW-DF2 missed our pass mark (0.2 eV and 25%, with differences under 50% off and 85% right in sign). Trends between faces are barely tested. No measured case had a halogen, a precursor or a large ligand, or was on Mo or a compound.", "That check is of clean faces. Among spectators only two values were checked, water's binding among O on Ru and CO's barrier to burning among O on Rh (with 0.44 of a layer, against the measured 0.5), and the mean absolute error was 0.18 eV (20% of the mean size) in rev-vdW-DF2, 0.33 (37%) in r²SCAN+rVV10, 0.18 (21%) in optB88-vdW and 0.27 (30%) in RPBE. These are too few for a pass.", "A lower arrangement may exist. A fragment that is no step's reactant has seldom had such a start.", "Of 161 random states and tops on covered faces, a search twice as long from another seed found one lower by over 0.1 eV for 29 (18%), by 1.12 eV at most, and only a higher one for 25. It found one for 1 of the 2 that had none.", "In 14 random cases with no spin in the narrower cells, VASP's r²SCAN+rVV10 gave the saddles' heights over their two ends within 0.008 eV of this program's on average (1.0% of their mean size), and 0.04 eV at worst."], "search": "The learned potential PET-MAD relaxed 68 starts, and then 32 changes to the lowest. Another learned potential relaxed the lowest again. DFT relaxed 5 of the proposed structures.", "reaction": "NH3(g) → NH2* + 0.5 H2(g)", "its_energy_eV": {"covered": {"rev-vdW-DF2": -0.72, "r²SCAN+rVV10": -0.83, "optB88-vdW": -0.75, "RPBE": -0.06, "range": "0.77 eV, 131% of their mean size (0.11 eV without RPBE)", "signs": "agree"}, "clean": {"rev-vdW-DF2": -1.72, "r²SCAN+rVV10": -1.87, "optB88-vdW": -1.75, "RPBE": -1.31}}, "rise_from_the_clean_face_eV": {"rev-vdW-DF2": 1.0, "r²SCAN+rVV10": 1.04, "optB88-vdW": 1.0, "RPBE": 1.26, "range": "0.26 eV, 24% of their mean size (0.04 eV without RPBE)", "signs": "agree"}, "in_rev-vdW-DF2": {"bonded": "N to 2 Mo", "bonded_on_the_clean_face": "N to 2 Mo", "bonds_to_the_slab_Å": {"N1–Mo(s)": [2.1, 2.13]}, "own_bonds_Å": {"N1–H2": 1.02, "N1–H3": 1.03}, "bader_charge_e": -0.36, "bader_charges_e": {"N1": -1.15, "H2": 0.4, "H3": 0.39}, "work_function_eV": {"the_layer_alone": 5.55, "with_it": 5.26}, "wavenumbers_cm-1": "240 402 520 643 716 789 1481 3336 3432", "to_the_nearest_spectators_Å": ["H2–F(l) 2.09", "N1–F(l) 2.60", "N1–F(l) 2.80"], "structure_Å": "N1 0.00 0.00 1.43; H2 0.69 0.72 1.65; H3 -0.41 -0.36 2.31; Mo(s) 0.55 -1.42 -0.01; Mo(s) -1.54 0.41 0.02; F(l) 1.63 2.03 0.32; F(l) -2.31 -1.18 1.28; F(l) 1.72 -2.20 1.53"}, "run_times": ["a search for a fragment's layers with the learned potential PET-MAD (92 atoms): 2,393 s on 16 vCPUs (AMD EPYC).", "anneals by molecular dynamics, and relaxations with a learned potential, and not DFT (78 atoms): 131 s on one shared H100.", "relaxations with a learned potential, and not DFT, 2 runs (78 to 81 atoms): 2 s each on one shared H100.", "rev-vdW-DF2 relaxation of a slab in our DFT code, 9 runs (78 to 81 atoms): 88 to 220 s each on 16 vCPUs (AMD EPYC, Intel Xeon).", "rev-vdW-DF2 single point on a slab in our DFT code, with a search for lower electronic states, 3 runs (78 to 81 atoms): 23 to 538 s each on 16 vCPUs (AMD EPYC).", "a search for a fragment's poses with the learned potential PET-MAD (69 atoms): 84 s on 16 vCPUs (AMD EPYC).", "a search for a fragment's poses among spectators with the learned potential PET-MAD (81 atoms): 253 s on 16 vCPUs (Intel Xeon).", "r²SCAN+rVV10 single point on a slab in our DFT code, with a search for lower electronic states, 2 runs (78 to 81 atoms): 188 to 198 s each on 16 vCPUs (AMD EPYC).", "optB88-vdW single point on a slab in our DFT code, with a search for lower electronic states, 2 runs (78 to 81 atoms): 85 to 95 s each on 16 vCPUs (AMD EPYC).", "RPBE single point on a slab in our DFT code, with a search for lower electronic states, 2 runs (78 to 81 atoms): 56 to 67 s each on 16 vCPUs (AMD EPYC).", "rev-vdW-DF2 force constants of an adsorbate by finite differences in our DFT code (81 atoms): 500 s on 16 vCPUs (AMD EPYC)."]}